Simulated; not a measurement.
{"material": "amorphous C₈₇N₇Si₆ at 2.672 g/cm³", "family": "covalent amorphous films", "design": {"base": "C", "second": "N", "second_percent": 7, "third": "Si", "third_percent": 6, "fourth": null, "fourth_percent": 0, "packing": 79}, "nominal_atomic_percent": {"C": 87.0, "N": 7.0, "Si": 6.0}, "method": "One cell of this glass, which learned potentials quenched from the melt and DFT then relaxed. One cell's values scatter about the glass's. Springs hindered gas molecules from forming while it was hot, and where there is Si they also hinder any O from bonding to C or H. The density is an input. So fast a quench leaves far more dangling bonds than a real film has, and the composition may really crystallise or unmix. VASP then calculated the cells in r²SCAN+rVV10 at one k-point, without spin. A cell counts as relaxed if no force is over 0.15 eV/Å. A learned potential proposes how the ions follow a strain or a field, and directions in which it slides are pinned. That can leave one cell's modulus a fifth too high. The moduli are Voigt's averages, an upper bound. Neighbours are counted within 0.4 Å of the sum of their covalent radii but not across four-membered rings, and their means are over the atoms other than hydrogen. The mean bond length averages each kind of bond's median, and leaves out bonds to hydrogen. The formation energy is from the elements' crystals and molecules, whose runs had their own cutoff and k-meshes, with no correction. The electrons' responses are plain r²SCAN's. The spectrum is of independent electrons on a finer mesh, with the empty bands raised by HSE06's shift. The index is at 633 nm, from ε∞ in a finite field, with that spectrum's dispersion. A defect's absorption can pull a cell's index below √ε∞.", "check_against_measurements": {"summary": "Against measurements on deposited films, at their measured densities, this method's mean error, and its root-mean-square error in a change, were: Young's modulus 15% high and 31% (9 cases, and 4 with no value); index 31% high and 76% (10 cases, and 7 with no value); dielectric constant κ 4% low and 23% (13 cases, and 1 with no value). Over amorphous materials of all sorts, they were 1% high and 2% for 50 bond lengths, and 1% high and 13% for 53 coordination numbers. The index did no better than predicting no change. No formation energy or thermal conductivity was compared.", "properties": {"Young's modulus": {"bar": "missed, with an error in a change of 31%, against a bar of 22% and 143% for predicting no change", "least_change_taken_as_resolved": "37%"}, "dielectric constant κ": {"bar": "missed, with an error in a change of 23%, against a bar of 15% and 40% for predicting no change", "least_change_taken_as_resolved": "27%"}, "mean bond length": {"bar": "missed, with an error in a change of 2.7% among films, against a bar of 2% and 22% for predicting no change", "least_change_taken_as_resolved": "4%"}, "mean coordination number": {"bar": "missed, with an error in a change of 13% (15% among films), against a bar of 10% and 69% for predicting no change", "least_change_taken_as_resolved": "17%"}}, "failed": {"refractive index": "an error in a change of 76%, against a bar of 3.5% and 18% for predicting no change"}}, "atoms_in_the_cell": {"C": 89, "N": 8, "Si": 6}, "density_g_per_cm3": 2.672, "youngs_modulus_gpa": 307.907, "mean_coordination": 3.223, "mean_bond_length_angstrom": 1.502, "formation_energy_ev_per_atom": 0.491, "pressure_gpa": 7.191, "bulk_modulus_gpa": 206.857, "shear_modulus_gpa": 122.974, "hse06_gap_between_levels_at_gamma_ev": 0.313, "failures": ["It gave no response to a field. Its gap in r²SCAN is under 0.25 eV, which is too narrow for a finite field."], "structure_from_the_learned_potential": {"cubic_cell_side_angstrom": 9.43, "positions_angstrom": {"C": [[5.206, 4.575, 4.386], [5.126, 3.715, 8.97], [9.36, 1.139, 0.51], [4.255, 2.904, 1.648], [1.115, 1.618, 0.053], [8.477, 1.499, 3.589], [0.225, 6.571, 7.806], [5.677, 4.974, 9.046], [7.006, 1.417, 3.8], [7.008, 0.737, 0.518], [3.904, 5.923, 7.658], [1.31, 8.238, 4.446], [3.965, 3.987, 3.823], [1.086, 0.149, 4.046], [9.154, 0.324, 3.903], [3.359, 1.169, 9.224], [4.055, 4.195, 2.284], [7.143, 6.264, 1.183], [2.103, 1.194, 4.003], [6.64, 3.615, 1.224], [6.396, 0.248, 4.354], [1.89, 4.926, 8.092], [7.808, 3.117, 0.382], [3.401, 1.986, 2.203], [4.007, 6.242, 1.878], [5.35, 7.46, 9.16], [3.114, 5.225, 1.751], [8.126, 7.931, 2.688], [3.904, 8.8, 6.628], [9.427, 0.737, 6.722], [7.174, 3.066, 6.253], [8.695, 8.332, 1.408], [6.036, 6.353, 5.887], [3.851, 3.549, 8.457], [1.042, 3.052, 2.65], [8.985, 4.717, 1.974], [5.127, 3.062, 4.319], [6.182, 5.093, 0.977], [6.61, 7.011, 4.788], [3.04, 2.497, 8.795], [8.266, 0.291, 6.711], [0.137, 7.516, 4.597], [3.239, 4.713, 8.102], [4.03, 8.374, 2.971], [9.055, 7.357, 8.749], [6.67, 7.467, 0.349], [3.535, 8.286, 7.771], [3.526, 7.545, 1.939], [6.716, 6.308, 3.629], [7.304, 6.882, 2.532], [2.218, 7.764, 1.372], [5.274, 6.221, 8.27], [1.035, 3.956, 8.605], [7.452, 8.72, 0.506], [4.246, 8.802, 5.342], [0.897, 4.333, 1.988], [6.865, 3.715, 2.789], [1.762, 5.37, 1.613], [2.166, 0.661, 0.267], [8.545, 5.734, 0.916], [1.642, 6.327, 7.835], [1.646, 2.756, 8.917], [6.069, 5.038, 3.313], [4.619, 0.498, 9.323], [5.116, 5.322, 5.608], [0.267, 9.326, 1.116], [2.85, 6.982, 7.783], [8.303, 3.807, 2.802], [2.408, 7.354, 4.523], [6.264, 2.606, 3.54], [3.952, 5.295, 6.288], [4.568, 8.543, 8.873], [5.156, 5.271, 2.108], [7.147, 8.443, 4.881], [2.129, 2.207, 2.873], [8.452, 8.413, 4.058], [9.384, 7.017, 0.766], [7.483, 8.691, 6.358], [5.442, 2.763, 0.718], [9.101, 2.713, 3.153], [7.724, 7.884, 8.66], [6.194, 6.773, 7.158], [5.702, 1.236, 0.38], [8.053, 1.706, 0.467], [3.734, 7.969, 4.297], [1.872, 6.107, 4.655], [1.643, 9.031, 1.0], [7.062, 7.841, 7.368], [1.337, 6.701, 1.248]], "N": [[7.99, 3.75, 5.697], [5.039, 0.487, 4.777], [8.885, 5.527, 7.289], [1.296, 3.696, 5.533], [0.454, 6.167, 4.763], [1.152, 1.128, 6.82], [6.3, 2.364, 6.738], [3.455, 2.293, 6.376]], "Si": [[1.969, 2.086, 5.735], [9.373, 4.739, 5.81], [2.711, 4.571, 5.106], [8.737, 4.454, 8.919], [4.909, 2.038, 5.79], [3.794, 0.66, 3.348]]}}, "structure_relaxed_by_dft": {"cubic_cell_side_angstrom": 9.43, "positions_angstrom": {"C": [[5.213, 4.551, 4.422], [5.153, 3.727, 8.977], [9.376, 1.133, 0.503], [4.252, 2.892, 1.635], [1.137, 1.618, 0.018], [8.491, 1.494, 3.603], [0.249, 6.626, 7.764], [5.705, 4.98, 9.054], [7.031, 1.41, 3.8], [7.021, 0.743, 0.537], [3.939, 5.961, 7.666], [1.331, 8.178, 4.409], [4.001, 3.942, 3.856], [1.096, 0.104, 4.039], [9.165, 0.299, 3.92], [3.38, 1.194, 9.207], [4.068, 4.175, 2.311], [7.146, 6.264, 1.202], [2.105, 1.156, 3.975], [6.661, 3.597, 1.236], [6.385, 0.241, 4.283], [1.918, 4.993, 8.121], [7.843, 3.126, 0.389], [3.389, 1.984, 2.184], [4.011, 6.208, 1.887], [5.342, 7.477, 9.189], [3.112, 5.198, 1.802], [8.119, 7.934, 2.697], [4.053, 9.207, 6.62], [0.003, 0.714, 6.803], [7.046, 3.026, 6.341], [8.701, 8.33, 1.42], [6.036, 6.362, 5.895], [3.866, 3.584, 8.474], [1.032, 3.047, 2.67], [8.975, 4.737, 2.017], [5.121, 2.977, 4.366], [6.199, 5.089, 1.001], [6.592, 7.018, 4.793], [3.063, 2.54, 8.813], [8.258, 0.327, 6.639], [0.148, 7.466, 4.575], [3.255, 4.767, 8.125], [4.069, 8.313, 2.945], [9.079, 7.369, 8.749], [6.675, 7.48, 0.354], [3.616, 8.37, 7.665], [3.541, 7.522, 1.913], [6.716, 6.29, 3.646], [7.279, 6.885, 2.545], [2.241, 7.758, 1.323], [5.297, 6.24, 8.287], [1.051, 3.99, 8.602], [7.463, 8.719, 0.533], [4.233, 8.812, 5.287], [0.89, 4.337, 2.022], [6.867, 3.727, 2.829], [1.758, 5.363, 1.624], [2.166, 0.668, 0.212], [8.546, 5.748, 0.949], [1.685, 6.394, 7.796], [1.656, 2.788, 8.905], [6.073, 5.015, 3.331], [4.625, 0.525, 9.297], [5.173, 5.28, 5.648], [0.279, 9.327, 1.117], [2.909, 7.062, 7.656], [8.306, 3.834, 2.85], [2.426, 7.28, 4.512], [6.282, 2.612, 3.604], [3.992, 5.32, 6.314], [4.548, 8.557, 8.846], [5.165, 5.25, 2.116], [7.147, 8.442, 4.875], [2.127, 2.201, 2.872], [8.456, 8.397, 4.079], [9.392, 7.016, 0.762], [7.481, 8.707, 6.343], [5.469, 2.759, 0.719], [9.103, 2.712, 3.167], [7.72, 7.87, 8.681], [6.175, 6.818, 7.177], [5.731, 1.25, 0.345], [8.074, 1.722, 0.477], [3.748, 7.918, 4.303], [1.896, 6.02, 4.685], [1.655, 9.024, 0.967], [7.066, 7.86, 7.381], [1.354, 6.687, 1.228]], "N": [[7.886, 3.715, 5.811], [5.006, 0.462, 4.64], [8.882, 5.569, 7.273], [1.148, 3.667, 5.519], [0.454, 6.125, 4.759], [1.192, 1.029, 6.846], [6.176, 2.301, 6.809], [3.316, 2.669, 6.148]], "Si": [[1.844, 2.083, 5.703], [9.274, 4.726, 5.802], [2.739, 4.384, 5.245], [8.744, 4.475, 8.907], [4.747, 1.836, 5.927], [3.777, 0.613, 3.283]]}}, "run_times": ["melt and quenches on learned NEPs in LAMMPS, and an anneal on PET-MAD-S 1.6, 6 runs (97 to 104 atoms): 3,740 to 4,278 s each on 4 vCPUs (Intel Xeon).", "r²SCAN+rVV10 relaxation in VASP, 4 runs (97 to 104 atoms): 305 to 844 s each on 16 vCPUs (AMD EPYC, Intel Xeon).", "a step, with no result, 3 runs: 29 to 2,908 s each on 16 vCPUs (AMD EPYC, Intel Xeon).", "r²SCAN+rVV10 elastic constants in VASP, 4 runs (97 to 104 atoms): 384 to 1,348 s each on 16 vCPUs (AMD EPYC, Intel Xeon).", "HSE06 levels in VASP, 3 runs (97 to 104 atoms): 57 to 370 s each on 16 vCPUs (AMD EPYC, Intel Xeon).", "r²SCAN optical spectrum in VASP, 3 runs (97 to 104 atoms): 265 to 391 s each on 16 vCPUs (AMD EPYC)."]}